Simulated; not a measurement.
{"formula": "Rb3AcNp2Te6", "space_group": "C2/m", "property": "magnetic ordering temperature, exchange couplings and magnons", "method": {"name": "r²SCAN linear response, with a classical Monte Carlo", "program": "The DFT code and UppASD 6.0.2", "known_error": "Our tests had too few crystals with such spins to give its error."}, "notes": ["These values belong to the calculated collinear order, which may well not be the real one, and another order would have others.", "The spins are turned slightly, with all the electrons free to relax, and the energy is mapped on E = −Σ J e·e over pairs of unit vectors, so a positive J favours parallel spins.", "The response is on a k-mesh of 64 points, with 132 empty bands and a smearing of 0.05 eV.", "The Curie–Weiss temperature is much rougher than an ordering temperature, and can have the wrong sign where couplings compete.", "With the same couplings, quantum spins S would have mean-field and Curie–Weiss temperatures (S + 1)/S times as large as these classical ones.", "The remaining notes are on the crystal's structure and ground state.", "A partly filled 5f shell has several states in r²SCAN, and a calculation can end in one that is up to 0.1 eV per atom above the lowest, with another gap and another ranking of the magnetic orders.", "The ground state's moments on neptunium are the spins alone, without the orbital moments that spin–orbit coupling brings. The real moments on neptunium, and their order, may be quite different, or they may vanish.", "Spin–orbit coupling, which is left out, splits the 5f bands of neptunium, and may change the band gap markedly.", "With moments on an open 5f shell, the gap in r²SCAN+rVV10 was typically one to two thirds of HSE06's in our tests, both without spin–orbit coupling, which may narrow them.", "r²SCAN+rVV10 can choose the wrong magnetic order, or give one to a crystal that really has none."], "caution": "Some of these results are doubtful; see the notes after them.", "values": {"curie_temperature_K": null}, "structure": {"cell": {"a": 8.119, "b": 14.094, "c": 8.865, "beta": 107.95}, "sites": [["Rb", "2a", 0, 0, 0], ["Rb", "4g", 0, 0.3369, 0], ["Ac", "2d", 0, 0.5, 0.5], ["Np", "4h", 0, 0.1673, 0.5], ["Te", "4i", 0.2234, 0, 0.7085], ["Te", "8j", 0.243, 0.3275, 0.7103]], "relaxed_in": "r²SCAN+rVV10", "starting_structure": "a calculated one from the Alexandria database"}, "ground_state": {"method": "r²SCAN+rVV10", "program": "dft", "energy_above_hull_meV_per_atom": 5, "magnetic_order": "ferromagnetic", "kind_of_order_is_decided_in_this_method": false}, "notes_on_the_results": {"notes": ["Because of the f moments of Np, none of the figures below is given as a value.", "In this calculation it is an insulator. Its spins are Np 3.99 μB, with what they induce around them. Spin–orbit coupling is left out, and the functional describes the f moments of Np badly, so what follows may be far from the truth.", "The chief couplings in meV, each with the first atom's number of such neighbours: Np–Np +1.11 (2 at 4.68 Å), +0.93 (1 at 4.72 Å), −0.02 (6 at 8.13 Å).", "All of one atom's couplings add up to: Np +3.06 meV. The model fades them out between 7 and 14 Å, and each sum is of the faded ones, though the chief couplings are given whole.", "Cooled in UppASD, the model ends in another collinear order, 0.02 meV per spin below this order. That gain is 1.1% of the cooled state's energy. In that state the Np–Np pairs at 8.86 Å that are parallel in this order have a mean cosine of −1.00, and the Np–Np pairs at 11.07 Å that are parallel in this order have a mean cosine of −1.00.", "In a classical Monte Carlo (UppASD) the cooled state orders at 5.1 K, against 12 K in mean field. That state isn't the collinear order that was calculated. In one direction its order has next to no stiffness, since its layers or chains are hardly coupled or since couplings cancel, and a lone layer or chain of such spins never quite orders. So the Monte Carlo's figure is only an estimate: the temperature at which the order spreads across the finite sample that was simulated, or across one of its layers. Whether and where the real crystal orders would depend on its anisotropy and on quantum fluctuations, which are left out. The Curie–Weiss temperature is +12 K for these classical spins.", "In our tests this response put near neighbours' couplings up to about 4 meV too far in favour of the order that it started from. With couplings as weak as these, that can decide whether the order is stable, and raise its temperature and its magnons' energies and speeds.", "The remaining notes are on the crystal's structure and ground state.", "The magnetic order is undecided, since the states that were compared may fill their orbitals differently.", "The gap depends on the magnetic order: on the k-points of the final runs in r²SCAN+rVV10, an order with opposed spins at +2.2 meV per Np has a gap about 0.3 eV wider than the given order's."]}, "run_times": {"this_property": ["r²SCAN single point (12 atoms, 40 k-points, spin-polarised, light settings): 79 s on 4 vCPUs (Intel Xeon).", "r²SCAN single point with exchange couplings (12 atoms, 4×4×4 k-mesh, spin-polarised): 4.3 min on 32 vCPUs (Intel Xeon).", "UppASD, classical Heisenberg Monte Carlo temperature scan with the model's ground state (2 spins and 46 couplings per cell, supercells of some thousands of spins): 37 s on 16 vCPUs (AMD EPYC).", "Together these used 2.6 vCPU-hours."]}}